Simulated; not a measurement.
{"formula": "La4Mn5Si4O22", "space_group": "C2/m", "property": "effective masses", "method": {"name": "r²SCAN+U without spin–orbit coupling or phonons, as the bare bands' conductivity masses, averaged over each edge's carriers at 300 K", "program": "The DFT code and BoltzTraP2 26.3.1"}, "notes": ["A carrier's mass is the harmonic mean over directions.", "The distance to the next band is the least at one k-point, among the states within 0.1 eV of the edge.", "The moments are held in their order, which a real crystal may have lost at 300 K. Another order, even of nearly the same energy, can halve or double a heavy mass.", "Values are capped at 50 mₑ. A heavier mass is only rough, and the interpolation's noise can make it far too light.", "These masses can depend strongly on the U, and with the same U two codes differed by a quarter in one of our tests. Real carriers in such a crystal may hop as small polarons, which are left out.", "The remaining notes are on the crystal's structure and ground state.", "In our tests on oxides of divalent Mn or Ni, the gap in r²SCAN with a U was mostly too narrow, by up to 1.8 eV.", "r²SCAN+U can choose the wrong magnetic order, or give one to a crystal that really has none."], "caution": "Some of these results are doubtful; see the notes after them.", "structure": {"cell": {"a": 14.077, "b": 5.585, "c": 11.708, "beta": 114.3}, "sites": [["La", "4i", 0.2621, 0, 0.2392], ["La", "4i", 0.448, 0, 0.7521], ["Mn", "2a", 0, 0, 0], ["Mn", "4h", 0, 0.2478, 0.5], ["Mn", "4i", 0.2314, 0, 0.499], ["Si", "4i", 0.087, 0, 0.7626], ["Si", "4i", 0.3344, 0, 0.9502], ["O", "4i", 0.0027, 0, 0.82], ["O", "4i", 0.0824, 0, 0.4858], ["O", "4i", 0.2076, 0, 0.8651], ["O", "4i", 0.3637, 0, 0.0973], ["O", "4i", 0.4139, 0, 0.5121], ["O", "8j", 0.074, 0.2453, 0.6795], ["O", "8j", 0.1219, 0.2692, 0.0984], ["O", "8j", 0.2104, 0.2521, 0.3768]], "relaxed_in": "r²SCAN+U (U = 1.7 eV on Mn)", "starting_structure": "a calculated one from the Materials Project"}, "values": {"electron_mass_mₑ": 12, "electron_masses_by_direction_mₑ": {"along b": 4.0, "at 7° from c": "over 50", "at 7° from the normal to the bc plane": "over 50"}, "electron_density_of_states_mass_mₑ": 6.9, "effective_density_of_conduction_states_at_300_K_per_cm3": 4.5e+20, "distance_to_the_next_conduction_band_of_its_spin_eV": 0.1, "hole_mass_mₑ": 12, "hole_masses_by_direction_mₑ": {"along b": 4.2, "along c": "over 50", "normal to the bc plane": "over 50"}, "hole_density_of_states_mass_mₑ": 7.0, "effective_density_of_valence_states_at_300_K_per_cm3": 4.6e+20, "distance_to_the_next_valence_band_of_its_spin_eV": 0.25}, "ground_state": {"method": "r²SCAN+U", "program": "dft", "energy_above_hull_meV_per_atom": 0, "magnetic_order": "antiferromagnetic"}, "notes_on_the_results": {"notes": ["Electrons: 4.02 mₑ along b, 340 at 7° from c and 460 at 7° from the normal to the bc plane, with a harmonic mean of 11.8. Their density-of-states mass, with all bands and valleys, is 6.87 mₑ. At the edge's own wavevector, the next band of its spin lies 0.18 eV higher. Among the states within 0.1 eV of the edge, that vertical distance falls to about 0.10 eV.", "Holes: 4.15 mₑ along b, 77 along c and 4200 normal to the bc plane, with a harmonic mean of 11.8. Their density-of-states mass, with all bands and valleys, is 6.99 mₑ. At the edge's own wavevector, the next band of its spin lies 0.44 eV lower. Among the states within 0.1 eV of the edge, that vertical distance falls to about 0.25 eV.", "The gap of these bands, 1.24 eV, is well under HSE06's, 2.30, but HSE06 can overstate the gaps of such compounds, so either may be the nearer.", "The magnetic cell is twice as large as the crystal's primitive cell. That folds the bands, so the next band can be the same one, brought from another wavevector."], "on_the_method": {"known_error": "We have no test on magnets or on bands as narrow as its electrons' and holes', whose masses depend strongly on the functional and the U, and whose real carriers often hop as small polarons."}}, "run_times": {"this_property": ["r²SCAN+U single point with band energies, 6 runs (70 atoms, 60 k-points, spin-polarised): from 1.9 min (bands at 25 k-points) to 7.2 min (bands at 160 k-points) on 16 vCPUs (AMD EPYC), summing to 31 min.", "BoltzTraP2, band interpolation and Boltzmann transport (70 atoms, 16 bands, 127 irreducible k-points): 3 s on 4 vCPUs (AMD EPYC).", "Together these used 8.3 vCPU-hours."]}}